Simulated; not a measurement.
{"formula": "NiTiS2", "space_group": "Pnma", "property": "optical response and colour of a metal", "method": {"name": "r²SCAN", "program": "dft", "known_error": "In our tests on 21 metals, its reflectance near 633 nm missed the measured one by 4 percentage points in the median, but by 19 to 28 in copper, TiN and AuAl₂, and in an earlier test by 38 in VN."}, "notes": ["The spectrum is that of independent particles, without local fields or spin–orbit coupling. The free electrons' damping isn't calculated, but taken as 0.1 eV. The transitions between bands are smeared by 0.1 eV, and their lifetimes, which would smooth peaks and dips, are left out.", "A reflectance is a flat surface's at normal incidence, and the colour is that of its mirror reflection in daylight. They and ε are means over polarisations. The film is free-standing and has that mean ε, and the sunlight is AM1.5G. The sphere is far smaller than the wavelength, and a value for a range is a mean over photon energy. The dip is the lowest clear local minimum from 390 to 750 nm, and its place is only rough."], "caution": "Some of these results are doubtful; see the notes after them.", "structure": {"cell": {"a": 12.103, "b": 3.533, "c": 5.719}, "sites": [["Ni", "4c", 0.0437, 0.25, 0.144], ["Ti", "4c", 0.3796, 0.25, 0.9768], ["S", "4c", 0.0521, 0.25, 0.7477], ["S", "4c", 0.2137, 0.25, 0.2655]], "relaxed_in": "r²SCAN", "starting_structure": "a guess, made by putting other elements into another crystal's structure, and relaxing or resizing it with learned potentials"}, "values": {"unscreened_plasma_energy_of_free_electrons_eV": null, "polarisation_of_plasmon_and_onset": "none, as they are those of the mean ε", "lowest_plasmon_eV": null, "interband_onset_eV": null, "reflectance_percent": {"450 nm": 43, "550 nm": 43, "633 nm": 46, "650 nm": 46}, "permittivity_at_633_nm": {"ε1": 4.5, "ε2": 15}, "dip_in_reflectance": {"wavelength_nm": 520, "reflectance_percent": 42}, "interband_ε2": {"0.5 eV": 26, "0.75 eV": 41, "1 eV": 32, "1.25 eV": 21, "1.5 eV": 18, "2 eV": 15, "3 eV": 14, "5 eV": 5.4}, "colour_CIELAB": {"L*": 72, "a*": 2, "b*": 0, "C*": 2}, "sunlight_absorbed_by_an_opaque_piece_percent": 52, "daylight_through_a_10_nm_film_percent": 31, "width_of_hyperbolic_range_eV": 0.0, "absorption_of_a_small_sphere_in_water_um2_per_um3": {"400 to 700 nm": 15, "700 to 1350 nm": 5.4}, "mean_interband_ε2_from_800_to_2500_nm": 29}, "ground_state": {"method": "r²SCAN", "program": "dft", "energy_above_hull_meV_per_atom": 0, "magnetic_order": "none"}, "notes_on_the_results": {"notes": ["In this method it is a semimetal, whose few free carriers depend on how the Fermi level is smeared. Their plasma energy comes out about 0.4 eV (0.4 along a, 0.5 along b and 0.4 along c), which is too rough to count as a value, and the plasmon gets none either.", "Up to 8 eV, the mean ε₂ of the transitions between bands has local peaks of 42 at 0.8 eV and 6.5 at 6.4 eV. It is already over 1 at 0.3 eV, the lowest energy that is looked at, so no onset is given.", "At 633 nm, depending on the polarisation, it reflects 43% along a, 46% along b and 48% along c, a contrast of 6 points by the unrounded values.", "Between 0.5 and 5 eV, a small sphere of it in water absorbs with its most prominent peak at 4.40 eV, where its cross-section for each volume is 63 μm² per μm³ and ε is −1.3 + 3.9i for the polarisation that absorbs most. The sphere's plasmon needs ε₁ near −3.5 and a small ε₂.", "From 3.05 eV to 4.91 eV, ε₁ is negative for one polarisation and positive for another, and that is the widest of several such stretches. But to count as hyperbolic it has to be larger in size than ε₂ in both, and no such range is 0.05 eV wide. Within that stretch it comes nearest at 3.51 eV, where ε is 3.0 + 7.2i along a, −1.8 + 11i along b and −3.7 + 8.6i along c.", "The remaining notes are on the crystal's structure and ground state.", "The ground state's bands, in r²SCAN, touch or overlap only slightly, and that functional can close a real gap."]}, "run_times": {"this_property": ["r²SCAN single point with independent-particle optics (16 atoms, 240 k-points, 120-point k-mesh for the optics, 199 bands, k·p interpolation between the k-points): 2.4 min on 4 vCPUs (AMD EPYC)."]}}